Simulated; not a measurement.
{"material": "amorphous Ti₀.₆Zr₀.₄O₂ on monolayer MoTe₂", "family": "amorphous insulators on monolayer channels", "design": {"channel": "MoTe2", "host": "Ti", "guest": "Zr", "share": 0.4, "nitrogen": 0}, "what": "one periodic stack of amorphous Ti₀.₆Zr₀.₄O₂ and monolayer MoTe₂, with two interfaces", "formula": "Mo12Ti28Zr19H8O98Te24", "method": "A stack is periodic, with one perfect trigonal prismatic sheet of 12 formula units between the two faces of a film of the insulator. The film was melted and quenched alone by the learned potential PET-MAD, with every mass set to 25 u, and four hydrogens on each face, which extra anions balance (two H₂O in an oxide). Restraints kept it within 21 Å, the anions apart, and each hydrogen on an anion near its face. That potential, with D3's dispersion, laid the sheet on the film and set the stack's height. Then r²SCAN+rVV10 relaxed its atoms for up to about eight steps at Γ, and r²SCAN at one other k-point lined up the sheet and the film's middle by the potentials at their atoms. The insulator's edges are medians over 6 cells of the glass alone, which PET-MAD quenched and r²SCAN relaxed. They are from PBE0 with 1/ε∞ of exact exchange, in one snapshot of PET-MAD's zero-point and 300 K vibrations. The sheet is cut from the 2H crystal, as r²SCAN+rVV10 relaxes that. Its edges are the free sheet's in HSE06, each moved as spin–orbit coupling moves r²SCAN's. The code is our DFT code, but for the crystal, the spin–orbit shifts and the glass's ε∞, which are VASP's.", "check_against_measurements": {"summary": "This method failed its check, against 20 barriers for holes by photoemission on MoS₂ and WS₂ of one or more layers. A change of insulator was 1.31 eV off (root mean square), where 0.5 was allowed and predicting no change gives 1.28. The values were 1.0 eV off, and the worst, one each of TiO₂ and ZnO, 2.5 eV. Three changes of channel on silica were 0.95 eV off, against 0.57. Six conduction edges by internal photoemission were from 0.4 eV too low to 1.4 eV too high. These figures are from before hydrogen was tethered to the anions in the melt. The channel's gap, which the barrier for electrons subtracts, is unchecked, as are the density, the permittivity and the bonds.", "properties": {}}, "caveats": ["The barriers rest on the dipoles of the film's faces, which the potential and the assumed amount of hydrogen set, and the standard errors leave that out. The potential feels no long-range field, and nothing keeps a film unpolarised. So a stack's barriers are for the film's middle, between faces whose own can differ by 2 eV. An insulator that is grown on a sheet may meet it quite differently, and its screening of the sheet's gap isn't included.", "A stack has a gap if r²SCAN gives it over 0.3 eV at its one k-point. The others are averaged in, and the mean is unsound if they are the majority.", "By our own rule, a cell is partly crystallised if its cations' strongest Bragg peak is over half a perfect crystal's. Glassy ones have 0.15 to 0.4 of it, and some lie between.", "The hybrid's gaps of these glasses can miss those of real films by about 2 eV either way. Silica's is 9.9 eV against a measured 8.9 (Afanas'ev and Stesmans, 2000).", "The quick quench leaves defects in some films, such as molecules of water, or silicon with under four anions."], "this_stack": {"electron_barrier_ev": -0.001, "hole_barrier_ev": 3.595, "r2scan_gap_at_one_k_point_ev": 0.67}, "mean_of_all_stacks": {"electron_barrier_ev": 0.27, "hole_barrier_ev": 3.325, "percent_with_a_gap": 100.0}, "partly_crystallised": false, "strongest_bragg_peak_of_the_cations": 0.244, "closest_pair_across_without_hydrogen": {"atoms": "Te–O", "angstrom": 3.08}, "hydrogens_on_no_anion": 0, "oxygens_with_two_or_more_hydrogens": 0, "quench_ps": 14.4, "structure_from_learned_potential": {"lattice_angstrom": [[12.271, 0.0, 0.0], [-6.135, 10.627, 0.0], [0.0, 0.0, 24.151]], "sites_fractional": [["Mo", 0.182, 0.6563, 0.0681], ["Te", 0.8531, 0.324, 0.9948], ["Te", 0.8481, 0.3207, 0.1421], ["Mo", 0.3481, 0.9881, 0.0662], ["Te", 0.0152, 0.656, 0.9937], ["Te", 0.016, 0.6548, 0.1439], ["Mo", 0.1813, 0.1547, 0.0685], ["Te", 0.8489, 0.8218, 0.9946], ["Te", 0.8463, 0.822, 0.1433], ["Mo", 0.3488, 0.49, 0.0681], ["Te", 0.0159, 0.1557, 0.9941], ["Te", 0.0154, 0.1549, 0.143], ["Mo", 0.5153, 0.8232, 0.067], ["Te", 0.1819, 0.489, 0.9936], ["Te", 0.1836, 0.4911, 0.1431], ["Mo", 0.5165, 0.3231, 0.0666], ["Te", 0.1771, 0.9844, 0.9949], ["Te", 0.1841, 0.9893, 0.1426], ["Mo", 0.6812, 0.6554, 0.068], ["Te", 0.3476, 0.3223, 0.9938], ["Te", 0.3501, 0.3224, 0.1418], ["Mo", 0.8487, 0.9893, 0.0683], ["Te", 0.5148, 0.6551, 0.9932], ["Te", 0.515, 0.6575, 0.1422], ["Mo", 0.684, 0.155, 0.0661], ["Te", 0.3477, 0.8212, 0.9922], ["Te", 0.3494, 0.8251, 0.1412], ["Mo", 0.85, 0.4898, 0.0686], ["Te", 0.5158, 0.1556, 0.9917], ["Te", 0.5178, 0.155, 0.1383], ["Mo", 0.0138, 0.8201, 0.0698], ["Te", 0.6842, 0.4897, 0.9931], ["Te", 0.6814, 0.4885, 0.142], ["Mo", 0.0177, 0.3227, 0.0691], ["Te", 0.683, 0.9882, 0.992], ["Te", 0.6814, 0.9893, 0.1419], ["O", 0.7502, 0.0414, 0.8319], ["Zr", 0.1033, 0.4464, 0.6048], ["O", 0.6447, 0.5583, 0.5381], ["O", 0.7079, 0.7231, 0.4331], ["Zr", 0.5198, 0.298, 0.5145], ["O", 0.2061, 0.7125, 0.756], ["O", 0.2391, 0.6148, 0.5923], ["O", 0.5813, 0.1611, 0.8187], ["Ti", 0.661, 0.7946, 0.7222], ["O", 0.6656, 0.1727, 0.639], ["O", 0.0838, 0.1694, 0.5914], ["O", 0.6683, 0.246, 0.3395], ["O", 0.0094, 0.4521, 0.3781], ["O", 0.7215, 0.5011, 0.8095], ["O", 0.9816, 0.2316, 0.8643], ["O", 0.19, 0.0319, 0.6161], ["Ti", 0.9104, 0.581, 0.6645], ["Ti", 0.6212, 0.3378, 0.3834], ["O", 0.29, 0.4204, 0.7501], ["Zr", 0.8103, 0.2553, 0.7032], ["O", 0.4406, 0.4159, 0.6654], ["Zr", 0.1495, 0.781, 0.4558], ["O", 0.0351, 0.5891, 0.4612], ["O", 0.1312, 0.3553, 0.5245], ["Zr", 0.93, 0.1036, 0.8061], ["Ti", 0.6507, 0.0924, 0.3514], ["O", 0.7255, 0.7582, 0.3122], ["O", 0.993, 0.5944, 0.8317], ["O", 0.9365, 0.1984, 0.7366], ["O", 0.3587, 0.3384, 0.5418], ["O", 0.6088, 0.8839, 0.6665], ["O", 0.1821, 0.8709, 0.5341], ["Zr", 0.1577, 0.0079, 0.8225], ["O", 0.1377, 0.8434, 0.8422], ["O", 0.1123, 0.9085, 0.7417], ["Ti", 0.3609, 0.6954, 0.4402], ["O", 0.9739, 0.7623, 0.464], ["O", 0.3271, 0.7942, 0.4925], ["Ti", 0.5287, 0.9874, 0.6691], ["Zr", 0.3844, 0.8277, 0.3277], ["O", 0.3466, 0.724, 0.2595], ["O", 0.8398, 0.361, 0.448], ["O", 0.6133, 0.3234, 0.7186], ["Zr", 0.2438, 0.7116, 0.6609], ["Ti", 0.5291, 0.7702, 0.6079], ["O", 0.8587, 0.3867, 0.7583], ["Ti", 0.4949, 0.2085, 0.7733], ["O", 0.546, 0.6149, 0.7218], ["Ti", 0.2905, 0.4068, 0.4874], ["O", 0.5558, 0.3442, 0.5994], ["Ti", 0.7215, 0.2191, 0.4739], ["O", 0.3458, 0.6318, 0.8216], ["Ti", 0.271, 0.2635, 0.757], ["Zr", 0.9766, 0.1205, 0.6663], ["O", 0.475, 0.0985, 0.7159], ["O", 0.6904, 0.7423, 0.6345], ["O", 0.2579, 0.1123, 0.8876], ["O", 0.371, 0.1952, 0.667], ["O", 0.1845, 0.8358, 0.6444], ["O", 0.2022, 0.9433, 0.4116], ["Zr", 0.1576, 0.1168, 0.4004], ["O", 0.7693, 0.4885, 0.3758], ["O", 0.1475, 0.1851, 0.8056], ["O", 0.262, 0.8935, 0.3027], ["O", 0.8156, 0.1479, 0.3243], ["Ti", 0.0812, 0.7296, 0.7853], ["O", 0.0619, 0.5547, 0.6629], ["O", 0.4565, 0.3448, 0.7806], ["Ti", 0.9382, 0.5413, 0.3933], ["O", 0.6661, 0.0763, 0.7298], ["O", 0.5871, 0.9162, 0.3262], ["Zr", 0.2796, 0.0049, 0.6879], ["O", 0.4451, 0.5677, 0.4757], ["O", 0.9317, 0.2629, 0.638], ["O", 0.226, 0.3968, 0.64], ["O", 0.3093, 0.111, 0.7699], ["O", 0.5558, 0.4209, 0.445], ["O", 0.0444, 0.1556, 0.3582], ["Zr", 0.2688, 0.2498, 0.6173], ["O", 0.0491, 0.0568, 0.4708], ["O", 0.6217, 0.8301, 0.5474], ["O", 0.853, 0.022, 0.6016], ["Ti", 0.3835, 0.7618, 0.7768], ["O", 0.993, 0.9136, 0.3764], ["O", 0.5757, 0.8337, 0.7701], ["O", 0.4346, 0.142, 0.2511], ["O", 0.7116, 0.0892, 0.4221], ["O", 0.9678, 0.9504, 0.8075], ["Ti", 0.0819, 0.8684, 0.5918], ["Ti", 0.6523, 0.9468, 0.4924], ["O", 0.4587, 0.6001, 0.6113], ["O", 0.7971, 0.3395, 0.8746], ["Zr", 0.0383, 0.422, 0.4636], ["O", 0.7689, 0.7334, 0.7524], ["O", 0.2342, 0.5283, 0.4533], ["O", 0.9601, 0.9009, 0.6559], ["O", 0.9646, 0.4184, 0.5489], ["Ti", 0.8946, 0.1287, 0.3827], ["O", 0.273, 0.7488, 0.3955], ["O", 0.0032, 0.8535, 0.2783], ["Zr", 0.5933, 0.5411, 0.6181], ["O", 0.9368, 0.8685, 0.5482], ["Ti", 0.6078, 0.0189, 0.8012], ["O", 0.5651, 0.0262, 0.5136], ["O", 0.0447, 0.7097, 0.3664], ["O", 0.8246, 0.4015, 0.6444], ["Ti", 0.8797, 0.8926, 0.3137], ["Zr", 0.9019, 0.8664, 0.4542], ["O", 0.2182, 0.074, 0.3286], ["O", 0.967, 0.2296, 0.4475], ["O", 0.4285, 0.8476, 0.6059], ["O", 0.4683, 0.0229, 0.3527], ["O", 0.1582, 0.1811, 0.6954], ["O", 0.9501, 0.6796, 0.7296], ["O", 0.2597, 0.2947, 0.4354], ["O", 0.5492, 0.83, 0.4434], ["O", 0.3616, 0.6609, 0.7015], ["O", 0.7241, 0.5474, 0.6727], ["Ti", 0.8382, 0.8689, 0.6033], ["Zr", 0.3889, 0.9579, 0.5435], ["Ti", 0.3805, 0.1009, 0.3223], ["Ti", 0.8119, 0.3001, 0.5824], ["O", 0.3834, 0.8813, 0.7066], ["O", 0.4342, 0.0477, 0.6217], ["Zr", 0.9665, 0.137, 0.5227], ["O", 0.8107, 0.1746, 0.5322], ["O", 0.3974, 0.1221, 0.5207], ["O", 0.8121, 0.9497, 0.3778], ["O", 0.6913, 0.2996, 0.5378], ["O", 0.8852, 0.0009, 0.2618], ["O", 0.8177, 0.9766, 0.4887], ["O", 0.8473, 0.9587, 0.7221], ["Ti", 0.9281, 0.858, 0.7366], ["Ti", 0.1236, 0.8727, 0.3415], ["O", 0.4608, 0.2593, 0.3515], ["O", 0.4315, 0.6883, 0.366], ["Zr", 0.6234, 0.5016, 0.7458], ["Ti", 0.365, 0.5123, 0.6872], ["O", 0.585, 0.2314, 0.4454], ["Ti", 0.8428, 0.4587, 0.8202], ["Ti", 0.5967, 0.577, 0.4703], ["O", 0.9551, 0.6894, 0.6107], ["Zr", 0.6226, 0.792, 0.3685], ["O", 0.4432, 0.899, 0.8209], ["Ti", 0.5408, 0.2305, 0.6519], ["H", 0.5038, 0.227, 0.2487], ["H", 0.3559, 0.651, 0.2623], ["H", 0.0448, 0.8963, 0.2446], ["H", 0.8617, 0.0633, 0.2723], ["H", 0.3109, 0.5473, 0.8065], ["H", 0.7157, 0.2656, 0.8666], ["H", 0.9237, 0.2593, 0.8758], ["H", 0.273, 0.1969, 0.8903]]}, "structure_after_r2scan": {"lattice_angstrom": [[12.271, 0.0, 0.0], [-6.135, 10.627, 0.0], [0.0, 0.0, 24.151]], "sites_fractional": [["Mo", 0.2418, 0.6402, 0.0635], ["Te", 0.9167, 0.3127, 0.9927], ["Te", 0.9133, 0.3096, 0.1368], ["Mo", 0.4138, 0.981, 0.0636], ["Te", 0.0789, 0.6434, 0.9881], ["Te", 0.0803, 0.6432, 0.1401], ["Mo", 0.2406, 0.1373, 0.064], ["Te", 0.9132, 0.8107, 0.9911], ["Te", 0.9118, 0.8106, 0.1361], ["Mo", 0.4135, 0.4838, 0.0628], ["Te", 0.0804, 0.1437, 0.9884], ["Te", 0.0799, 0.1426, 0.1401], ["Mo", 0.5839, 0.8105, 0.062], ["Te", 0.2454, 0.4772, 0.9879], ["Te", 0.248, 0.479, 0.139], ["Mo", 0.5848, 0.3103, 0.0631], ["Te", 0.2443, 0.9725, 0.9898], ["Te", 0.2458, 0.9748, 0.1393], ["Mo", 0.7408, 0.6395, 0.0636], ["Te", 0.4121, 0.3099, 0.9914], ["Te", 0.4133, 0.3124, 0.1345], ["Mo", 0.9135, 0.9827, 0.0638], ["Te", 0.5801, 0.6439, 0.9869], ["Te", 0.5791, 0.6455, 0.1386], ["Mo", 0.743, 0.1402, 0.0628], ["Te", 0.412, 0.8103, 0.9896], ["Te", 0.4152, 0.8115, 0.1352], ["Mo", 0.9139, 0.4823, 0.0644], ["Te", 0.5791, 0.143, 0.9877], ["Te", 0.5817, 0.144, 0.1384], ["Mo", 0.082, 0.8075, 0.0645], ["Te", 0.7478, 0.4785, 0.9885], ["Te", 0.7454, 0.4769, 0.139], ["Mo", 0.0859, 0.31, 0.0646], ["Te", 0.7481, 0.9784, 0.9872], ["Te", 0.7446, 0.977, 0.1379], ["O", 0.7279, 0.0395, 0.8327], ["Zr", 0.0841, 0.45, 0.6068], ["O", 0.6362, 0.5857, 0.5451], ["O", 0.6951, 0.7296, 0.4367], ["Zr", 0.5028, 0.3005, 0.5171], ["O", 0.1894, 0.7099, 0.7566], ["O", 0.2165, 0.6196, 0.5933], ["O", 0.5637, 0.1631, 0.8183], ["Ti", 0.6463, 0.794, 0.7236], ["O", 0.651, 0.1752, 0.6406], ["O", 0.0688, 0.1771, 0.5925], ["O", 0.6699, 0.2581, 0.3476], ["O", 0.9929, 0.4585, 0.3797], ["O", 0.708, 0.4908, 0.8147], ["O", 0.9613, 0.2251, 0.8637], ["O", 0.1679, 0.0333, 0.6163], ["Ti", 0.892, 0.581, 0.6671], ["Ti", 0.6127, 0.3474, 0.3855], ["O", 0.2704, 0.4233, 0.752], ["Zr", 0.7954, 0.2542, 0.7042], ["O", 0.4134, 0.4134, 0.6635], ["Zr", 0.1359, 0.7876, 0.4562], ["O", 0.0183, 0.5947, 0.4626], ["O", 0.1168, 0.3602, 0.5249], ["Zr", 0.9059, 0.0958, 0.8074], ["Ti", 0.6452, 0.1001, 0.3516], ["O", 0.7142, 0.762, 0.3153], ["O", 0.9771, 0.575, 0.8373], ["O", 0.9158, 0.1905, 0.7357], ["O", 0.3454, 0.3463, 0.5427], ["O", 0.5915, 0.8874, 0.6683], ["O", 0.1639, 0.8748, 0.535], ["Zr", 0.141, 0.0092, 0.8201], ["O", 0.1082, 0.836, 0.8362], ["O", 0.0929, 0.9308, 0.7357], ["Ti", 0.3484, 0.7, 0.4413], ["O", 0.9596, 0.7678, 0.4632], ["O", 0.3112, 0.7992, 0.4938], ["Ti", 0.5122, 0.9915, 0.6706], ["Zr", 0.3756, 0.8344, 0.328], ["O", 0.3296, 0.7309, 0.2625], ["O", 0.8214, 0.3628, 0.4504], ["O", 0.5964, 0.3283, 0.7197], ["Zr", 0.2259, 0.7156, 0.6625], ["Ti", 0.5156, 0.7769, 0.6095], ["O", 0.8423, 0.3865, 0.7589], ["Ti", 0.4774, 0.2125, 0.7741], ["O", 0.529, 0.6088, 0.7206], ["Ti", 0.276, 0.4132, 0.4881], ["O", 0.5472, 0.3566, 0.6009], ["Ti", 0.7008, 0.2206, 0.4741], ["O", 0.3289, 0.6328, 0.8235], ["Ti", 0.2526, 0.267, 0.7589], ["Zr", 0.9612, 0.1162, 0.6664], ["O", 0.4597, 0.105, 0.7159], ["O", 0.6755, 0.7475, 0.6412], ["O", 0.2573, 0.1046, 0.8794], ["O", 0.3584, 0.1979, 0.6616], ["O", 0.1685, 0.8398, 0.6445], ["O", 0.1902, 0.9517, 0.414], ["Zr", 0.1502, 0.122, 0.4019], ["O", 0.7588, 0.5013, 0.3779], ["O", 0.1262, 0.1799, 0.805], ["O", 0.2542, 0.9048, 0.3048], ["O", 0.8082, 0.1524, 0.3261], ["Ti", 0.0556, 0.7065, 0.79], ["O", 0.0443, 0.5574, 0.6662], ["O", 0.4418, 0.3507, 0.781], ["Ti", 0.9274, 0.5541, 0.3937], ["O", 0.6473, 0.0767, 0.7311], ["O", 0.578, 0.9195, 0.3302], ["Zr", 0.2625, 0.0109, 0.6869], ["O", 0.4307, 0.5745, 0.4782], ["O", 0.9152, 0.265, 0.6383], ["O", 0.2097, 0.4057, 0.6411], ["O", 0.2932, 0.1176, 0.7666], ["O", 0.5508, 0.4328, 0.4514], ["O", 0.0358, 0.162, 0.3606], ["Zr", 0.2552, 0.2596, 0.6178], ["O", 0.0371, 0.0639, 0.4721], ["O", 0.6252, 0.8413, 0.5525], ["O", 0.8378, 0.0293, 0.6013], ["Ti", 0.3657, 0.7616, 0.7781], ["O", 0.9858, 0.9238, 0.3767], ["O", 0.5547, 0.8303, 0.7698], ["O", 0.4177, 0.1503, 0.2452], ["O", 0.6958, 0.0907, 0.4237], ["O", 0.9463, 0.945, 0.809], ["Ti", 0.0628, 0.8721, 0.5924], ["Ti", 0.6411, 0.9534, 0.4952], ["O", 0.444, 0.6077, 0.6134], ["O", 0.7886, 0.3169, 0.876], ["Zr", 0.022, 0.4284, 0.4638], ["O", 0.7476, 0.7273, 0.756], ["O", 0.2186, 0.5329, 0.4532], ["O", 0.9338, 0.9085, 0.6548], ["O", 0.947, 0.4204, 0.5495], ["Ti", 0.8855, 0.1312, 0.3849], ["O", 0.2653, 0.7597, 0.3966], ["O", 0.9898, 0.8528, 0.282], ["Zr", 0.5763, 0.5452, 0.6239], ["O", 0.9173, 0.8688, 0.5485], ["Ti", 0.5873, 0.0196, 0.8023], ["O", 0.5486, 0.0286, 0.5148], ["O", 0.04, 0.7197, 0.3682], ["O", 0.8091, 0.4033, 0.6451], ["Ti", 0.8697, 0.8967, 0.3149], ["Zr", 0.89, 0.8739, 0.4543], ["O", 0.2126, 0.0844, 0.3299], ["O", 0.9532, 0.2364, 0.4483], ["O", 0.4127, 0.8492, 0.6058], ["O", 0.4658, 0.0363, 0.3443], ["O", 0.1477, 0.1911, 0.6952], ["O", 0.9384, 0.6857, 0.7336], ["O", 0.2499, 0.3007, 0.4367], ["O", 0.5372, 0.8335, 0.4482], ["O", 0.3451, 0.6646, 0.7026], ["O", 0.7114, 0.5506, 0.6769], ["Ti", 0.811, 0.8712, 0.6002], ["Zr", 0.3717, 0.96, 0.5447], ["Ti", 0.3752, 0.1135, 0.3166], ["Ti", 0.7953, 0.2999, 0.583], ["O", 0.3665, 0.8856, 0.7075], ["O", 0.422, 0.0505, 0.622], ["Zr", 0.9551, 0.1453, 0.5232], ["O", 0.7929, 0.1754, 0.5324], ["O", 0.3795, 0.125, 0.5233], ["O", 0.8025, 0.9521, 0.3806], ["O", 0.6713, 0.2972, 0.5399], ["O", 0.8736, 0.0047, 0.2646], ["O", 0.807, 0.9851, 0.4886], ["O", 0.8227, 0.9523, 0.7261], ["Ti", 0.911, 0.8573, 0.7383], ["Ti", 0.1168, 0.8837, 0.3414], ["O", 0.4591, 0.2703, 0.3492], ["O", 0.4204, 0.6937, 0.3701], ["Zr", 0.617, 0.5081, 0.7516], ["Ti", 0.347, 0.5159, 0.6897], ["O", 0.5646, 0.2348, 0.4474], ["Ti", 0.8242, 0.4414, 0.8256], ["Ti", 0.5852, 0.5874, 0.476], ["O", 0.9366, 0.6914, 0.6146], ["Zr", 0.6119, 0.7947, 0.3707], ["O", 0.4231, 0.8996, 0.8212], ["Ti", 0.5279, 0.2369, 0.6526], ["H", 0.4422, 0.2328, 0.2299], ["H", 0.3008, 0.6454, 0.2519], ["H", 0.9953, 0.844, 0.2424], ["H", 0.8573, 0.0737, 0.2702], ["H", 0.288, 0.546, 0.8108], ["H", 0.7034, 0.2462, 0.873], ["H", 0.9044, 0.2547, 0.8746], ["H", 0.3135, 0.1825, 0.8979]]}, "definitions": "The barrier for holes is the channel's valence edge less the insulator's, and that for electrons is the insulator's conduction edge less the channel's. By our own rule, the glass's valence edge passes over one filled level for every 20 anions, which in oxides usually puts it 0.2 to 0.7 eV under the highest, and with nitrogen can put it further. Its conduction edge passes over up to as many empty levels that are spread over fewer than ten atoms.", "run_times": ["r²SCAN and HSE06 on the channel in our DFT code, 2 runs (3 to 12 atoms): 17 to 235 s each on 16 vCPUs (AMD EPYC, Intel Xeon).", "melt, quench and vibrations of the glass with PET-MAD, 6 runs (105 atoms): 2,243 to 2,755 s each on 4 vCPUs (AMD EPYC).", "r²SCAN relaxation of the glass in our DFT code, 6 runs (105 atoms): 144 to 437 s each on 16 vCPUs (AMD EPYC, Intel Xeon).", "levels of the glass in our DFT code, once with HSE06 and twice with dielectric-dependent PBE0, 6 runs (105 atoms): 324 to 544 s each on 16 vCPUs (AMD EPYC, Intel Xeon).", "melt and quench of the film with PET-MAD, 16 runs (153 atoms): 1,922 to 3,632 s each on 4 vCPUs (AMD EPYC, Intel Xeon).", "relaxation of the sheet on the film with PET-MAD and D3, 16 runs (189 atoms): 472 to 1,123 s each on 4 vCPUs (AMD EPYC).", "r²SCAN+rVV10 relaxation of the stack in our DFT code, 16 runs (189 atoms): 152 to 613 s each on 16 vCPUs (AMD EPYC, Intel Xeon)."]}